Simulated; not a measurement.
{"formula": "BaTiV2O8", "space_group": "P-3m1", "property": "Seebeck coefficient against doping and temperature", "of": {"carriers": "electrons"}, "method": {"name": "Boltzmann equation at a constant relaxation time, on HSE06's bands with spin–orbit coupling, as our own script fitted them to its levels and r²SCAN's", "program": "The DFT code and BoltzTraP2 26.3.1", "known_error": "In our only tests with gaps over 1 eV in r²SCAN, on three oxides and TiCoSb, whose gaps reach 2.2 eV, it fell short of all 14 measured coefficients, typically by a third."}, "notes": ["BoltzTraP2 interpolated the bands from 70 k-points that symmetry leaves distinct, and misses further points near the edges by about 1 meV.", "Each mass is that of one parabolic band with as many electrons and the same conductivity or Seebeck coefficient.", "The values without an axis are for grains of all orientations side by side.", "While one sign of carrier conducts, the coefficient depends on how the relaxation time changes with energy, and not on its length. The second set of values has scattering in proportion to the density of states, which in doped crystals missed measurements by more, nearly always falling short, and sometimes had the wrong sign.", "The highest power factor is sought among the dopings of 10¹⁷ to 10²¹ per cm³ that give the coefficient the carriers' own sign, and leave the Fermi level within 0.5 eV of the gap.", "Doping only moves the Fermi level in the static crystal's bands, which is crude at 10²¹ per cm³. Phonon drag and polarons are left out, and whether the crystal can be so doped or so heated isn't calculated.", "The remaining notes are on the crystal's structure and ground state.", "In our tests on thirteen oxides of pentavalent V, the gap in r²SCAN was from 13% narrower than the measured one to 30% wider, and more often wider."], "structure": {"cell": {"a": 5.505, "c": 7.115}, "sites": [["Ba", "1a", 0, 0, 0], ["Ti", "1b", 0, 0, 0.5], ["V", "2d", "1/3", "2/3", 0.2603], ["O", "2d", "1/3", "2/3", 0.029], ["O", "6i", 0.1607, 0.8393, 0.3331]], "relaxed_in": "r²SCAN", "starting_structure": "a calculated one, made by putting other elements into a structure from the Materials Project or the Crystallography Open Database and relaxing it with the learned potential PET-OMat"}, "values": {"net_doping_per_cm3": [1e+18, 1e+19, 1e+20, 1e+21], "seebeck_coefficient_microvolt_per_K": {"300 K": [-588, -392, -208, -71], "600 K": [-691, -493, -298, -123], "900 K": [-741, -543, -346, -159]}, "seebeck_coefficient_with_scattering_by_density_of_states_microvolt_per_K": {"300 K": [-498, -304, -137, -44], "600 K": [-617, -419, -230, -80], "900 K": [-678, -480, -285, -109]}, "seebeck_coefficient_by_axis_microvolt_per_K": {"a": {"300 K": [-593, -396, -213, -75], "600 K": [-696, -498, -303, -127], "900 K": [-746, -548, -350, -162]}, "c": {"300 K": [-560, -363, -175, -14], "600 K": [-633, -435, -238, -54], "900 K": [-676, -477, -280, -90]}}, "conductivity_over_relaxation_time_1e18_per_ohm_m_s": {"300 K": [0.021, 0.21, 2.0, 18], "600 K": [0.019, 0.18, 1.8, 16], "900 K": [0.016, 0.16, 1.6, 14]}, "conductivity_over_relaxation_time_by_axis_1e18_per_ohm_m_s": {"a": {"300 K": [0.027, 0.27, 2.7, 25], "600 K": [0.025, 0.25, 2.5, 23], "900 K": [0.023, 0.23, 2.2, 21]}, "c": {"300 K": [0.0081, 0.08, 0.73, 3.2], "600 K": [0.005, 0.05, 0.47, 2.6], "900 K": [0.0033, 0.032, 0.31, 2.0]}}, "fermi_level_above_the_conduction_band_bottom_eV": {"300 K": [-0.1, -0.04, 0.03, 0.15], "600 K": [-0.28, -0.16, -0.03, 0.13], "900 K": [-0.48, -0.3, -0.11, 0.1]}, "conductivity_mass_in_electron_masses": {"300 K": [1.3, 1.3, 1.4, 1.6], "600 K": [1.5, 1.5, 1.5, 1.7], "900 K": [1.7, 1.7, 1.8, 2.0]}, "seebeck_mass_in_electron_masses": {"300 K": [2.1, 2.1, 2.2, 2.5], "600 K": [2.3, 2.3, 2.3, 2.3], "900 K": [2.3, 2.3, 2.3, 2.2]}, "highest_power_factor_over_relaxation_time_1e10_W_per_m_K2_s": {"300 K": 11, "600 K": 26, "900 K": 36}, "doping_at_that_power_factor_per_cm3": {"300 K": 4e+20, "600 K": 6e+20, "900 K": 9e+20}, "seebeck_coefficient_at_that_power_factor_microvolt_per_K": {"300 K": -123, "600 K": -155, "900 K": -170}, "gap_of_these_bands_eV": 3.74}, "ground_state": {"method": "r²SCAN", "program": "dft", "energy_above_hull_meV_per_atom": 0, "magnetic_order": "none"}, "notes_on_the_results": {"notes": ["The bands are r²SCAN's, corrected by a fit to HSE06's own levels at 52 k-points. Near the edges the fit misses a point that is left out of it by about 1 meV, on average.", "The bands have a gap of 3.74 eV, against a gap of 2.66 eV in r²SCAN with spin–orbit coupling.", "Within 0.3 eV of their bottom, the conduction bands have minima at Γ (one valley) and at Γ (one valley, 0.03 eV higher)."]}, "run_times": {"this_property": ["r²SCAN+SOC single point with band energies, 3 runs (12 atoms, 4×4×4 k-mesh): from 7 s (bands at 6 k-points) to 21 s (bands at 38 k-points) on 16 vCPUs, summing to 48 s.", "Gaussian-process model of a hybrid's correction to the bands, 3 runs: 1 to 2 s each on 4 vCPUs (AMD EPYC), summing to 5 s.", "HSE06+SOC single point with band energies, 2 runs (12 atoms, 18 k-points, light settings): 2.3 min (bands at 26 k-points) and 3.6 min (bands at 20 k-points) on 16 vCPUs (Intel Xeon).", "BoltzTraP2, band interpolation and Boltzmann transport (12 atoms, 9 bands, 70 irreducible k-points): 4 s on 4 vCPUs (AMD EPYC).", "BoltzTraP2, band interpolation and search for valleys (12 atoms, 9 bands, 70 irreducible k-points): 2 s on 4 vCPUs (AMD EPYC).", "Together these used 1.8 vCPU-hours."]}}